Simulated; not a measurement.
{"formula": "Ta3Au4", "space_group": "I4/mmm", "property": "electric field gradients and quadrupole couplings", "method": {"name": "r²SCAN", "program": "dft", "known_error": "These runs use's own PAW data, which differ from the ground state's."}, "notes": ["The gradients are for atoms at rest. Vzz is the tensor's principal value of largest size. A coupling is the size of eQVzz/h, for the isotope's tabulated quadrupole moment Q (Stone, IAEA, INDC(NDS)-0833, 2021). A site's number counts its element's sites in the structure's order.", "Spin–orbit coupling is left out, which can move the gradients at and beside Ta and Au. In our tests it moved some heavy elements' by next to nothing, and Bi's in Bi₂Se₃ by over half."], "caution": "Some of these results are doubtful; see the notes after them.", "structure": {"cell": {"a": 3.434, "c": 20.693}, "sites": [["Ta", "2a", 0, 0, 0], ["Ta", "4e", 0, 0, 0.2857], ["Au", "4e", 0, 0, 0.1408], ["Au", "4e", 0, 0, 0.4292]], "relaxed_in": "r²SCAN", "starting_structure": "a calculated one from the Alexandria database"}, "values": {"sites": {"Ta1": {"Vzz_1e21_V_per_m2": 3.61, "asymmetry": 0.0, "isotope": "181Ta", "quadrupole_coupling_size_MHz": 277, "highest_NQR_line_MHz": 59.3}, "Ta2": {"Vzz_1e21_V_per_m2": 10.6, "asymmetry": 0.0, "isotope": "181Ta", "quadrupole_coupling_size_MHz": 813, "highest_NQR_line_MHz": 174}, "Au1": {"Vzz_1e21_V_per_m2": -16.4, "asymmetry": 0.0, "Vzz_axis": "along c (towards a neighbouring Ta)", "isotope": "197Au", "quadrupole_coupling_size_MHz": 217, "highest_NQR_line_MHz": 108}, "Au2": {"Vzz_1e21_V_per_m2": 6.25, "asymmetry": 0.0, "Vzz_axis": "along c (along its bonds to Au and Ta)", "isotope": "197Au", "quadrupole_coupling_size_MHz": 82.6, "highest_NQR_line_MHz": 41.3}}}, "ground_state": {"method": "r²SCAN", "program": "dft", "energy_above_hull_meV_per_atom": 65, "magnetic_order": "none", "kind_of_order_is_decided_in_this_method": false}, "notes_on_the_results": {"notes": ["By Löwdin's projections in the DFT code, Au1's d orbitals hold 9.54 electrons, and dxy + dx²−y² − (dxz + dyz)/2 − dz² is +0.06, with z along the axis of Vzz; Au2's d orbitals hold 9.54 electrons, and dxy + dx²−y² − (dxz + dyz)/2 − dz² is +0.05, with z along the axis of Vzz. These counts move charge from anions to cations, so they compare only between sites with like neighbours, and to about 0.03 electron. A positive imbalance makes Vzz more positive, but uneven p orbitals, which aren't counted, often outweigh it.", "The gradient at Au1 and Au2 is less sure than the known error says. Those of linear gold(I) were 11 to 38% too small, and those of square-planar gold(III) up to 1.9 mm/s off, most of all where the measured one is near zero.", "At Ta1 and Ta2, a coarser mesh of k-points may change the gradient by up to a quarter, or by 0.04 × 10²¹ V/m² where it is small.", "The remaining notes are on the crystal's structure and ground state.", "The magnetic order is undecided, since the lowest states are too close to rank with confidence."]}, "run_times": {"this_property": ["r²SCAN single point with electric field gradients (7 atoms, 3,200 k-points): 1.8 min on 4 vCPUs (Intel Xeon).", "r²SCAN single point with electric field gradients on a coarser k-mesh as a check (7 atoms, 1,600 k-points): 60 s on 4 vCPUs (Intel Xeon).", "r²SCAN single point (7 atoms, 784 k-points): 32 s on 4 vCPUs (Intel Xeon).", "Together these used 13 vCPU-minutes."]}}